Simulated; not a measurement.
{"material": "amorphous SiO₂/largely crystalline HfO₂ with an oxide layer of 75% La and 25% P", "family": "dipole layers between amorphous silica and largely crystalline hafnia", "design": {"dopant": "La", "codopant": "P", "share": 25}, "added_cations_1e14_per_cm2": {"La": 5.44, "P": 1.81}, "method": "Learned potentials made this structure. NEP89 quenched the two films, and PET-MAD relaxed them, and then, with every mass set to 25 u, melted the middle of the stack at 5000 K, held it at 3200 K for 4.5 ps, cooled it to 1400 K in 9 ps and then to 100 K, and relaxed it. r²SCAN at 500 eV (PAW, Γ point, dipole correction) then relaxed it for up to 12 steps, towards 0.12 eV/Å. Atoms tagged 0 stayed where the potentials put them, and those tagged 2 moved as one body. The undoped stacks' and crystalline oxides' values were calculated beforehand in the DFT code, with the same PAW files. A threshold shift is the vacuum step of a blank, which is the same stack with a layer of HfO₂, less this stack's. In trials with P alone, no chain of bonds joined the silica to the hafnia in 3 of 16 cells. The shift of such a cell is that of two separate faces with the oxide between them, and not of a bonded gate stack.", "check_against_measurements": "This method missed its check: for six elements, differences between mean shifts were 0.32 V off, where 0.25 was allowed and predicting no change gives 0.44. That supports a large change's direction, and not its size. The other quantities are unchecked. No measured shift was compared for P.", "limits": "There is no silicon channel, gate metal or fixed charge, and the layer was put at the interface by hand. The potentials have no explicit long-range electrostatics. PET-MAD's energies favour large dipoles more than r²SCAN's do, so it probably exaggerates differences between layers. The slab's free faces can set its gap. The melt's height is fixed by an assumed volume for each oxide, which the added thickness mostly repeats.", "note": "This is one small glass. Its step scatters from glass to glass by 0.6 to 1.2 V, depending on the layer, so only the mean of many is a prediction. A state's shares are as the DFT code divides it among the atoms, and another division would give other shares.", "zero_of_the_shifts": "The blank only adds HfO₂ to HfO₂, which should shift nothing, yet its vacuum step lies 0.26 ± 0.05 V from that of the stack with no layer, for an unknown cause. So the zero of these shifts is unsure by about that much, and those from the blank were mostly more negative than the measured ones.", "threshold_shift_of_all_cells_V": {"mean": -0.515, "standard_error": 0.074, "cells": 128, "mean_from_the_stack_with_no_layer": -0.25}, "r2SCAN": {"vacuum_step_hafnia_less_silica_eV": -0.38, "slab_gap_eV": 3.738, "highest_filled_state_shares": {"Si": 0.0, "O": 0.94, "Hf": 0.05, "La": 0.01, "P": 0.0}, "lowest_empty_state_shares": {"Si": 0.02, "O": 0.32, "Hf": 0.0, "La": 0.66, "P": 0.0}, "threshold_shift_V": -1.702, "largest_force_left_eV_per_angstrom": 0.092, "dopants": {"La": {"effective_coordination_number": 4.92, "oxygen_bond_angstrom": 2.396, "share_of_its_oxygens_on_Si": 0.44, "share_of_its_oxygens_on_Hf": 0.56}, "P": {"effective_coordination_number": 3.92, "oxygen_bond_angstrom": 1.539, "share_of_its_oxygens_on_Si": 0.25, "share_of_its_oxygens_on_Hf": 0.38}}, "Si_O_Si_bridges": 42, "oxygens_on_one_Si": 12, "O_O_bonds": 0}, "structure_from_the_learned_potentials": {"cell_angstrom": [10.5, 10.5, 30.0], "elements": "Si Si Si O O Si O Si O O O O O Si O Si O Si O O O Si O O Si O O O O O Si Si Si O Si Si O Si O O O O Si O Si O O O O O Si Si O O O Si Si O O O Si O O Si O O O O O O O O Hf O O O Hf O O O O O O O O O O O Hf Hf O O O O Hf O Hf Hf Hf Hf Hf O O O O Hf O Hf O Hf Hf O O O O Hf O O Hf O Hf Hf Hf O O Hf Hf O Hf Hf O O O O Hf O O O O O O O O O La O La O O La O O La O P P O O O La O O La O O O", "tags": "1000001001111010101000100000111111001100000110100011111111101111011010001222122122122221111112211121212112121222112111222112211122122121112212211111111111111111111111", "positions_angstrom": [[3.486, 6.344, 12.023], [4.351, 6.326, 8.941], [2.448, 8.462, 8.092], [2.838, 4.144, 6.252], [7.627, 9.33, 5.394], [5.653, 1.527, 7.841], [5.151, 0.734, 9.171], [7.677, 0.293, 6.089], [6.146, 0.677, 6.522], [9.718, 5.46, 12.253], [8.117, 7.449, 12.575], [3.843, 6.282, 10.462], [4.278, 7.51, 12.748], [7.079, 5.138, 6.194], [8.679, 10.01, 11.968], [1.261, 4.443, 6.502], [0.879, 2.239, 9.54], [0.442, 7.311, 6.443], [4.111, 9.485, 11.087], [1.574, 8.473, 6.709], [0.241, 3.421, 5.701], [9.214, 2.897, 6.017], [0.889, 2.101, 12.15], [8.537, 1.519, 5.358], [8.112, 7.9, 6.024], [5.745, 7.101, 8.783], [7.882, 7.853, 7.645], [10.353, 6.924, 7.894], [10.473, 6.914, 10.544], [1.363, 9.44, 15.582], [10.459, 7.818, 9.251], [9.453, 10.196, 10.567], [8.224, 6.131, 11.661], [1.244, 4.574, 10.688], [7.291, 6.694, 8.634], [4.309, 4.074, 6.93], [6.232, 9.254, 12.338], [7.705, 9.001, 12.889], [3.362, 9.729, 8.44], [4.557, 2.524, 7.243], [8.149, 4.062, 5.633], [8.451, 0.153, 7.506], [8.473, 1.536, 8.375], [9.352, 8.971, 9.542], [3.885, 10.461, 9.822], [7.405, 5.312, 7.786], [1.409, 8.493, 9.303], [3.285, 7.091, 8.006], [7.002, 2.208, 8.445], [9.685, 7.836, 5.59], [4.639, 9.108, 12.63], [0.81, 2.633, 13.705], [7.962, 6.55, 10.093], [3.91, 4.888, 12.673], [9.391, 3.901, 9.939], [0.9, 8.108, 16.363], [1.363, 1.346, 10.784], [8.827, 1.083, 9.918], [0.507, 10.479, 10.868], [4.376, 4.826, 8.365], [0.645, 5.83, 11.495], [7.306, 4.864, 12.028], [1.908, 3.86, 13.729], [0.431, 3.795, 9.485], [0.984, 4.418, 8.121], [2.903, 1.075, 10.493], [4.19, 9.8, 13.988], [9.368, 2.627, 7.615], [7.95, 9.361, 14.399], [7.318, 6.586, 5.46], [1.026, 5.926, 5.864], [5.529, 4.662, 6.005], [1.408, 9.789, 20.416], [3.798, 6.364, 22.82], [6.285, 1.118, 24.579], [3.798, 9.864, 22.821], [6.655, 2.756, 20.5], [6.327, 6.364, 22.622], [1.08, 6.36, 22.643], [5.255, 8.084, 21.01], [6.284, 4.616, 24.576], [3.485, 1.11, 24.64], [5.057, 4.695, 20.971], [8.725, 8.112, 24.642], [1.039, 4.611, 24.599], [6.285, 8.121, 24.572], [9.054, 2.857, 22.827], [4.232, 3.274, 14.561], [1.251, 2.611, 20.64], [6.446, 9.791, 20.359], [0.986, 4.27, 16.534], [0.224, 4.546, 20.93], [8.814, 4.53, 17.269], [6.327, 9.871, 22.618], [2.336, 6.361, 24.222], [9.691, 1.168, 17.176], [1.076, 6.558, 20.481], [2.292, 5.689, 16.81], [10.172, 1.109, 23.122], [9.128, 0.991, 19.189], [7.578, 9.862, 24.207], [2.752, 2.968, 19.326], [1.081, 9.862, 22.641], [2.312, 0.077, 18.554], [9.898, 8.387, 16.919], [2.336, 2.86, 24.222], [10.393, 1.11, 20.958], [10.169, 4.609, 23.125], [10.335, 8.115, 20.964], [7.577, 6.362, 24.209], [2.336, 9.861, 24.223], [9.054, 9.86, 22.825], [2.347, 8.075, 20.4], [2.334, 5.632, 19.032], [6.329, 2.86, 22.619], [4.003, 4.556, 19.228], [4.017, 1.407, 17.03], [7.692, 4.766, 20.436], [7.577, 2.858, 24.208], [3.485, 8.111, 24.638], [4.916, 4.614, 23.103], [9.269, 4.396, 19.155], [6.43, 6.47, 20.579], [1.082, 2.856, 22.64], [3.8, 2.863, 22.823], [9.104, 8.236, 18.915], [3.935, 1.091, 19.254], [6.38, 5.415, 16.367], [4.915, 8.115, 23.101], [4.917, 1.114, 23.102], [7.665, 0.994, 20.732], [1.041, 8.113, 24.599], [8.723, 4.608, 24.64], [0.076, 2.765, 19.008], [10.17, 8.112, 23.124], [7.993, 2.717, 18.976], [10.38, 9.799, 19.104], [7.529, 7.181, 17.772], [1.041, 1.113, 24.599], [8.727, 1.108, 24.641], [5.118, 10.026, 18.89], [9.055, 6.361, 22.83], [3.484, 4.613, 24.637], [7.867, 9.917, 18.768], [9.68, 10.411, 15.43], [5.212, 7.633, 16.76], [8.602, 3.078, 11.793], [2.196, 7.715, 17.282], [3.863, 4.426, 17.215], [5.551, 3.074, 16.542], [9.792, 3.22, 13.849], [5.192, 1.17, 20.955], [9.486, 5.232, 15.454], [1.875, 6.486, 12.295], [3.36, 4.376, 14.045], [6.19, 6.609, 17.303], [10.077, 6.36, 19.045], [2.518, 0.98, 20.878], [5.538, 6.04, 18.695], [3.816, 9.53, 16.367], [7.698, 7.978, 20.402], [1.045, 1.532, 14.811], [1.489, 2.042, 17.116], [3.212, 5.584, 14.944], [0.77, 6.697, 15.541], [5.318, 2.874, 18.938]]}, "structure_after_r2SCAN": {"cell_angstrom": [10.5, 10.5, 30.0], "elements": "Si Si Si O O Si O Si O O O O O Si O Si O Si O O O Si O O Si O O O O O Si Si Si O Si Si O Si O O O O Si O Si O O O O O Si Si O O O Si Si O O O Si O O Si O O O O O O O O Hf O O O Hf O O O O O O O O O O O Hf Hf O O O O Hf O Hf Hf Hf Hf Hf O O O O Hf O Hf O Hf Hf O O O O Hf O O Hf O Hf Hf Hf O O Hf Hf O Hf Hf O O O O Hf O O O O O O O O O La O La O O La O O La O P P O O O La O O La O O O", "tags": "1000001001111010101000100000111111001100000110100011111111101111011010001222122122122221111112211121212112121222112111222112211122122121112212211111111111111111111111", "positions_angstrom": [[3.555, 6.196, 12.003], [4.351, 6.326, 8.941], [2.448, 8.462, 8.092], [2.838, 4.144, 6.252], [7.627, 9.33, 5.394], [5.653, 1.527, 7.841], [5.183, 0.7, 9.161], [7.677, 0.293, 6.089], [6.146, 0.677, 6.522], [9.787, 5.415, 12.249], [8.304, 7.462, 12.57], [3.795, 6.286, 10.425], [4.408, 7.344, 12.698], [7.079, 5.138, 6.194], [8.79, 10.004, 11.964], [1.261, 4.443, 6.502], [0.973, 2.198, 9.421], [0.442, 7.311, 6.443], [4.141, 9.381, 11.038], [1.574, 8.473, 6.709], [0.241, 3.421, 5.701], [9.214, 2.897, 6.017], [0.867, 2.085, 11.996], [8.537, 1.519, 5.358], [8.112, 7.9, 6.024], [5.745, 7.101, 8.783], [7.882, 7.853, 7.645], [10.353, 6.924, 7.894], [10.555, 6.864, 10.557], [1.769, 8.763, 15.274], [10.481, 7.778, 9.272], [9.502, 10.178, 10.53], [8.312, 6.127, 11.659], [1.303, 4.519, 10.661], [7.291, 6.694, 8.634], [4.309, 4.074, 6.93], [6.335, 9.099, 12.102], [7.757, 8.989, 12.808], [3.362, 9.729, 8.44], [4.557, 2.524, 7.243], [8.149, 4.062, 5.633], [8.451, 0.153, 7.506], [8.473, 1.536, 8.375], [9.363, 8.919, 9.55], [3.927, 10.414, 9.821], [7.405, 5.312, 7.786], [1.42, 8.47, 9.302], [3.285, 7.091, 8.006], [7.002, 2.208, 8.445], [9.685, 7.836, 5.59], [4.763, 8.947, 12.529], [0.965, 2.433, 13.602], [8.002, 6.545, 10.083], [4.038, 4.673, 12.412], [9.442, 3.812, 9.952], [1.32, 7.415, 16.021], [1.411, 1.308, 10.684], [8.858, 1.057, 9.896], [0.57, 10.434, 10.755], [4.376, 4.826, 8.365], [0.717, 5.759, 11.502], [7.381, 4.884, 12.039], [2.291, 3.404, 13.653], [0.47, 3.74, 9.475], [0.984, 4.418, 8.121], [2.969, 1.037, 10.503], [4.443, 9.624, 13.917], [9.368, 2.627, 7.615], [7.882, 9.453, 14.313], [7.318, 6.586, 5.46], [1.026, 5.926, 5.864], [5.529, 4.662, 6.005], [1.862, 8.966, 20.099], [4.25, 5.518, 22.499], [6.738, 0.272, 24.258], [4.251, 9.017, 22.501], [7.108, 1.901, 20.19], [6.78, 5.518, 22.302], [1.533, 5.514, 22.323], [5.717, 7.242, 20.677], [6.737, 3.769, 24.256], [3.938, 0.264, 24.319], [5.5, 3.868, 20.64], [9.178, 7.266, 24.322], [1.492, 3.764, 24.279], [6.738, 7.274, 24.252], [9.507, 2.011, 22.507], [4.737, 2.87, 14.042], [1.695, 1.78, 20.33], [6.872, 8.938, 20.004], [1.318, 3.636, 16.463], [0.683, 3.72, 20.601], [9.053, 3.622, 17.019], [6.78, 9.025, 22.298], [2.789, 5.515, 23.902], [10.142, 0.337, 16.878], [1.501, 5.735, 20.165], [2.66, 5.004, 16.611], [10.625, 0.263, 22.802], [9.586, 0.123, 18.89], [8.03, 9.016, 23.886], [3.208, 2.197, 19.058], [1.534, 9.016, 22.321], [2.78, -0.724, 18.243], [10.252, 7.588, 16.486], [2.789, 2.013, 23.902], [10.852, 0.249, 20.639], [10.622, 3.762, 22.804], [10.739, 7.258, 20.624], [8.03, 5.516, 23.889], [2.789, 9.015, 23.903], [9.507, 9.014, 22.505], [2.774, 7.255, 20.163], [2.849, 4.896, 18.774], [6.782, 2.014, 22.299], [4.474, 3.746, 18.882], [4.37, 0.704, 16.749], [8.152, 3.929, 20.128], [8.03, 2.012, 23.888], [3.938, 7.265, 24.318], [5.369, 3.767, 22.783], [9.709, 3.532, 18.83], [6.872, 5.596, 20.273], [1.534, 2.009, 22.32], [4.253, 2.016, 22.503], [9.557, 7.411, 18.55], [4.37, 0.337, 18.964], [6.75, 4.663, 15.916], [5.368, 7.269, 22.78], [5.37, 0.267, 22.782], [8.1, 0.105, 20.419], [1.493, 7.266, 24.279], [9.176, 3.762, 24.32], [0.532, 1.907, 18.7], [10.623, 7.265, 22.804], [8.49, 1.847, 18.751], [10.848, 8.932, 18.753], [8.018, 6.361, 17.207], [1.494, 0.267, 24.279], [9.18, 0.262, 24.321], [5.556, 9.272, 18.53], [9.508, 5.515, 22.51], [3.936, 3.767, 24.317], [8.31, 9.071, 18.429], [10.076, 9.759, 15.061], [5.607, 6.863, 16.496], [8.66, 3.062, 11.872], [2.512, 7.047, 17.074], [4.209, 3.624, 16.887], [5.9, 2.299, 16.126], [10.032, 3.162, 13.83], [5.638, 0.348, 20.63], [9.607, 5.018, 15.558], [1.959, 6.343, 12.342], [3.75, 3.974, 13.785], [6.603, 5.812, 16.916], [10.525, 5.522, 18.625], [2.97, 0.164, 20.569], [6.073, 5.195, 18.32], [4.196, 8.821, 16.252], [8.115, 7.082, 19.948], [1.138, 1.127, 14.492], [1.902, 1.402, 16.785], [3.71, 5.084, 14.808], [1.246, 5.988, 15.238], [5.793, 2.077, 18.6]]}, "run_times": ["melt and quench of 2 cells with the learned potential PET-MAD, 64 runs (166 atoms): 2,518 to 6,995 s each on 4 vCPUs (AMD EPYC, Intel Xeon).", "r²SCAN relaxation, 128 runs (166 atoms): 120 to 967 s each on 16 vCPUs (AMD EPYC, Intel Xeon).", "HSE06 single point, 4 runs (166 atoms): 465 to 1,938 s each on 16 vCPUs (AMD EPYC, Intel Xeon)."]}